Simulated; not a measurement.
{"formula": "La3SbSe2", "space_group": "P-3m1", "property": "plasma frequency and Fermi velocity", "method": {"name": "r²SCAN+rVV10", "program": "The DFT code and BoltzTraP2 26.3.1", "known_error": "In our tests on 28 metals, its plasma frequencies missed the measured ones by 13% in the median and were mostly too high, most of all in the magnets Fe and FeSn, at 1.7 and 2.6 times the measured."}, "notes": ["BoltzTraP2 interpolated the bands from 2234 irreducible k-points. The sums over the Fermi surface are at 300 K, without spin–orbit coupling. The plasma frequency is Drude's, unscreened. All electrons are taken to have one mean free path λ, which isn't calculated. Correlations that make electrons heavier are left out."], "values": {"plasma_frequency_eV": 3.45, "rms_fermi_velocity_1e5_m_per_s": 5.47, "resistivity_times_mean_free_path_1e-16_ohm_m2": 23.8, "lowest_plasma_frequency_eV": 3.31, "highest_plasma_frequency_eV": 3.52, "resistivity_times_mean_free_path_along_best_axis_1e-16_ohm_m2": 22.3, "resistivity_times_mean_free_path_along_worst_axis_1e-16_ohm_m2": 27.6}, "structure": {"cell": {"a": 4.418, "c": 10.741}, "sites": [["La", "1a", 0, 0, 0], ["La", "2d", "1/3", "2/3", 0.3215], ["Sb", "1b", 0, 0, 0.5], ["Se", "2d", "1/3", "2/3", 0.841]], "relaxed_in": "r²SCAN+rVV10", "starting_structure": "a calculated one from the Open Quantum Materials Database"}, "ground_state": {"method": "r²SCAN+rVV10", "program": "dft", "energy_above_hull_meV_per_atom": 8, "magnetic_order": "none"}, "notes_on_the_results": {"notes": ["The plasma frequency is 3.52 eV in the ab plane and 3.31 along c, with a root mean square of 3.45. On their own k-mesh, these sums have 0.46 states per eV and atom at the Fermi level.", "The resistivity times λ is 22.3 × 10⁻¹⁶ Ω m² in the ab plane and 27.6 along c, with a harmonic mean of 23.8."]}, "run_times": {"this_property": ["r²SCAN+rVV10 single point with band energies (6 atoms, 243 k-points, bands at 60 k-points): 14 s on 4 vCPUs (AMD EPYC).", "r²SCAN+rVV10 single point with band energies, 8 runs (6 atoms, 243 k-points): from 7 s (bands at 119 k-points) to 34 s (bands at 2,234 k-points) on 16 vCPUs (AMD EPYC), summing to 2.1 min.", "BoltzTraP2, band interpolation and Boltzmann transport, 5 runs (6 atoms, 4 bands): from 4 s (119 irreducible k-points) to 37 s (2,234 irreducible k-points) on 4 vCPUs (AMD EPYC), summing to 58 s.", "Together these used 38 vCPU-minutes."]}}